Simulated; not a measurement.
{"formula": "Be2TeSe", "space_group": "I-42d", "property": "band gap under pressure", "method": {"name": "r²SCAN, from cells of slightly less and more volume with the shape and atoms relaxed, at 0 K", "program": "dft", "known_error": "In our tests of r²SCAN on nine mostly stiff crystals without moments, the gap's dE/d ln V was on average 1.0 eV from the measured one and its dE/dP 7 meV per GPa, though a soft crystal's error per GPa can be many times that."}, "notes": ["The slopes leave out spin–orbit coupling, which can change them.", "The remaining notes are on the crystal's structure and ground state.", "The gap in r²SCAN is typically 20 to 30% too narrow, by our tests.", "With spin–orbit coupling a gap in r²SCAN is usually too narrow, so it needn't be nearer the real one than the gap without."], "values": {"gap_slope_with_pressure_meV_per_GPa": -28.9, "gap_slope_with_log_volume_eV": 1.98, "least_direct_gap_slope_with_log_volume_eV": 1.98, "hydrostatic_bulk_modulus_GPa": 68.4}, "structure": {"cell": {"a": 5.412, "c": 10.811}, "sites": [["Be", "8d", 0.2779, 0.25, 0.125], ["Te", "4a", 0, 0, 0], ["Se", "4b", 0, 0, 0.5]], "relaxed_in": "r²SCAN", "starting_structure": "a calculated one from the Alexandria database"}, "ground_state": {"method": "r²SCAN", "program": "dft", "energy_above_hull_meV_per_atom": 28, "band_gap_eV": 2.62, "band_gap_with_spin_orbit_eV": 2.43, "magnetic_order": "none"}, "notes_on_the_results": {"notes": ["With 2% less and more volume (steps of 0.02 in ln V), and the shape and atoms relaxed, the pressure changes by +1.42 and −1.31 GPa, which is a bulk modulus of 68.4 GPa. Each 1% of volume changes a by 0.34% and c by 0.32%.", "The r²SCAN gap changes by −40 meV when squeezed and by +39 meV when stretched, so dE/d ln V is 1.98 eV and dE/dP is −28.9 meV per GPa.", "The gap stays direct, so the least direct gap has nearly the same slope."]}, "run_times": {"this_property": ["r²SCAN relaxation in a fixed cell, 5 runs (8 atoms, 245 k-points): from 11 s (1 step) to 19 s (2 steps) on 4 vCPUs (AMD EPYC), summing to 75 s.", "r²SCAN single point with band energies, 3 runs (8 atoms, 75 k-points, bands at 40 k-points): 10 to 12 s each on 4 vCPUs (AMD EPYC), summing to 33 s.", "Together these used 7.2 vCPU-minutes."]}}